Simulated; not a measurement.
{"formula": "Zn3Sb2", "space_group": "P-42_1m", "property": "orbital make-up of the electronic states", "method": {"name": "r²SCAN, with Löwdin's projections of the states", "program": "our DFT code", "known_error": "In our tests on 61 crystals, our DFT code and VASP agreed within 0.05 eV on a centre and 1 point on a share nine times in ten, but another choice of orbitals often changes a share by 10 to 60% of itself, and typically moves a centre by 0.1 eV, or by 0.3 for an early metal's d and 0.7 for a metal's p."}, "notes": ["Our DFT code projects the states on free atoms' orbitals, made orthogonal by Löwdin's method, and our own script averages over energy, so counts and shares are approximate.", "A shell's centre is the mean energy of the middle 80% of its filled states, over all its element's atoms, and its marks are the means around their 10% and 90% points. Its count includes its share of the bonds, so a formally empty shell has one too.", "In our tests against measurement (in arXiv:1505.05245 and arXiv:2007.11150), r²SCAN put the d states of Zn and Cd 1.6 to 3.2 eV too high.", "Energies are from the Fermi level, and states are counted down to −17 eV. A shell may have gaps between its marks, so its centre is a mean and needn't be a level. Weight in a distant band can pull a mark far out, and the centre too.", "Densities of states are of both spins, and are converged to about 5%, except beside narrow peaks and in dips. Those at the Fermi level are averaged over about 0.1 eV, so beside a steep edge they take in its tail.", "These states are calculated without spin–orbit coupling, which would split Sb 5p."], "caution": "Some of these results are doubtful; see the notes after them.", "values": {"filled_shells": {"Zn 3d": {"electrons_per_atom": 10.0, "centre_eV": -7.86, "lower_mark_eV": -8.1, "upper_mark_eV": -7.5}, "Sb 5s": {"electrons_per_atom": 1.8, "centre_eV": -9.71, "lower_mark_eV": -11.1, "upper_mark_eV": -4.7}, "Sb 5p": {"electrons_per_atom": 4.4, "centre_eV": -3.03, "lower_mark_eV": -6.5, "upper_mark_eV": -1.0}}, "states_at_the_fermi_level_per_eV_per_atom": 0.048, "mean_states_per_eV_per_atom_in_ranges_from_the_fermi_level": {"−1.5 to 0 eV": 0.33, "−0.3 to 0 eV": 0.045, "0 to 0.3 eV": 0.099, "0 to 1.5 eV": 0.23}, "shares_at_the_fermi_level_percent": {"Sb 5p": 53, "Zn 3d": 2, "Sb 5s": 2, "the rest": 43}, "states_at_the_fermi_level_per_eV_per_atom_of_its_element": {"Zn 3d": 0.002, "Sb 5s": 0.002, "Sb 5p": 0.064}}, "structure": {"cell": {"a": 7.021, "c": 4.727}, "sites": [["Zn", "2a", 0, 0, 0], ["Zn", "4e", 0.1341, 0.6341, 0.2406], ["Sb", "4e", 0.2604, 0.7604, 0.7292]], "relaxed_in": "r²SCAN", "starting_structure": "a calculated one from the Open Quantum Materials Database"}, "ground_state": {"method": "r²SCAN", "program": "our DFT code", "energy_above_hull_meV_per_atom": 10, "magnetic_order": "none"}, "notes_on_the_results": {"notes": ["Within 1.5 eV of the Fermi level the density of states, per eV and atom and averaged over about 0.1 eV, is highest (0.71) at −1.10 eV. Within 1.5 eV of the Fermi level it is lowest (0.032) at −0.05 eV.", "The rest of the states lies in shells that aren't named, such as most elements' outer s, or in no orbital, as between the atoms. At the Fermi level it is so large that the named shells are a poor description. Most metals' empty p shells aren't projected on, so their neighbours' counts and shares take in part of that weight.", "The remaining notes are on the crystal's structure and ground state.", "Another structure of this formula, one from OQMD in space group C2/m, lies 6 meV per atom below the crystal."]}, "run_times": {"this_property": ["Our DFT code, r²SCAN single point with density of states (10 atoms, 200 k-points, 1,400-point k-mesh for the density of states): 35 s on 16 vCPUs (AMD EPYC)."]}}